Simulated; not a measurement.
{"formula": "AgF", "space_group": "Fm-3m", "property": "the optical frequencies, with the atoms that move in each", "method": {"name": "lattice dynamics at Γ, starting from the crystal as relaxed in HSE06+D3", "program": "our DFT code", "run_in": "HSE06+D3", "as_run": ["Our DFT code calculated the vibrations at Γ by perturbation theory in HSE06+D3, for the relaxed crystal."], "in_general": "The harmonic frequencies at the zone centre of the primitive cell are calculated in the ground state's own method and magnetic order, for a metal or an insulator. They leave out the longitudinal shift, anharmonicity and the rest of the zone, so they can't show that a crystal is stable. Against 15 or more crystals' measurements, r²SCAN's and HSE06's highest frequency was typically 2 or 3% off, more if soft. Our DFT code gives the force constants, or VASP the forces on displaced atoms, from which our own scripts take them. The scripts impose the crystal's symmetry and the acoustic sum rule, and find the modes."}, "notes": ["Our DFT code calculated the vibrations at Γ by perturbation theory in HSE06+D3, for the relaxed crystal."], "structure": {"cell": {"a": 4.926}, "sites": [["Ag", "4a", 0, 0, 0], ["F", "4b", 0.5, 0.5, 0.5]], "relaxed_in": "HSE06+D3", "starting_structure": "a measured one from the Crystallography Open Database"}, "values": {"lowest_optical_vibration_at_Γ_in_cm⁻¹": 184, "highest_vibration_at_Γ_without_the_longitudinal_shift_in_cm⁻¹": 184}, "notes_on_the_results": {"notes": ["Optical vibrations at Γ in cm⁻¹: 184 (×3). Its kinetic energy is 85% F and 15% Ag.", "Each element's frequency in cm⁻¹, if one of its atoms moved in every primitive cell, all in step, with the other atoms held, as a root mean square over sites and directions: Ag 71 and F 170. That leaves out the forces between an atom and its own copies, the nearest 3.5 Å away, so an atom that moved alone could be far faster. The root mean square of all the frequencies at Γ, with the three acoustic ones as zero, is 130 cm⁻¹."]}, "run_times": {"this_calculation": ["Our DFT code, HSE06+D3 DFPT Γ-point phonons with their ground state (2 atoms, 11×11×11 k-mesh): 2.1 min on 16 vCPUs (Intel Xeon)."]}}